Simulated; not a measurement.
{"formula": "C12H10Eu2O16", "space_group": "P-1", "property": "Bader charges", "method": {"name": "r²SCAN+rVV10, with Bader's analysis of the density", "program": "our DFT code", "known_error": "In our tests on over 100 crystals, our DFT code's and VASP's mean charges of an element differed by 0.01 e in the median, and by about 0.3 e at most, in perchlorates, where our DFT code's match a calculation with all the electrons."}, "notes": ["Sites are numbered by element in the order of the structure's list, and are given only where an element's atoms differ by 0.05 e or more.", "A Bader charge is not an oxidation state: in a salt it's usually smaller, and in an alloy it also counts how the atoms share the space.", "Our own script averages the atoms' charges, and gives any maximum of the density on a bond between two like atoms of a non-metal or metalloid to those atoms.", "The remaining notes are on the crystal's structure and ground state.", "r²SCAN puts Eu's filled 4f levels too high, which narrows the gap of a compound of divalent Eu or closes it, and its volume can be 5% too small. It also binds trivalent Eu too weakly, by about 0.6 eV for each Eu atom beyond its usual error, in our test against measurement.", "Beside the open 4f shell of trivalent Ce, Eu or Yb, the gap in r²SCAN+rVV10 usually opens at the 4f levels, and was 4 to 8 times too narrow in our tests on five oxides.", "r²SCAN+rVV10 can choose the wrong magnetic order, or give one to a crystal that really has none."], "caution": "The crystal's structure or ground state is in some doubt; see the notes after the results.", "values": {"mean_charges_e": {"Eu": 2.27, "H": 0.53, "C": 0.87, "O": -1.27}, "charges_of_unlike_sites_e": {"H1": 0.65, "H2": 0.64, "H3": 0.64, "H4": 0.09, "H5": 0.63, "C1": 1.75, "C2": -0.02, "C3": -0.01, "C4": 1.75, "C5": -0.01, "C6": 1.76}, "mean_basin_volumes_Å3": {"Eu": 14.6, "H": 2.6, "C": 7.6, "O": 15.5}}, "structure": {"cell": {"a": 5.974, "b": 8.687, "c": 8.996, "alpha": 110.21, "beta": 111.67, "gamma": 90.86}, "sites": [["Eu", "2i", 0.2034, 0.1428, 0.3124], ["H", "2i", 0.0185, 0.163, 0.6027], ["H", "2i", 0.1602, 0.7692, 0.5316], ["H", "2i", 0.2936, 0.8627, 0.9712], ["H", "2i", 0.2504, 0.5075, 0.1679], ["H", "2i", 0.3084, 0.7673, 0.7895], ["C", "2i", 0.1897, 0.2041, 0.9337], ["C", "2i", 0.3572, 0.3547, 0.9693], ["C", "2i", 0.363, 0.5045, 0.0962], ["C", "2i", 0.3838, 0.5324, 0.5081], ["C", "2i", 0.4965, 0.3495, 0.8724], ["C", "2i", 0.4817, 0.8105, 0.2545], ["O", "2i", 0.0158, 0.8229, 0.5069], ["O", "2i", 0.0494, 0.1223, 0.778], ["O", "2i", 0.1903, 0.1675, 0.0566], ["O", "2i", 0.2029, 0.819, 0.8456], ["O", "2i", 0.187, 0.4362, 0.4211], ["O", "2i", 0.4199, 0.9261, 0.1995], ["O", "2i", 0.417, 0.6822, 0.6099], ["O", "2i", 0.4883, 0.1826, 0.5981]], "relaxed_in": "r²SCAN+rVV10", "starting_structure": "a measured one from the Crystallography Open Database"}, "ground_state": {"method": "r²SCAN+rVV10", "program": "our DFT code", "energy_above_hull_meV_per_atom": 90, "magnetic_order": "ferromagnetic", "kind_of_order_is_decided_in_this_method": false}, "notes_on_the_results": {"notes": ["The remaining notes are on the crystal's structure and ground state.", "Its Eu has a moment of about 6 μB, which marks it as trivalent, or nearly so. The real trivalent ion has no moment in its ground state, since its orbital moment, which is left out here, cancels its spin. r²SCAN+rVV10 also puts its one empty majority-spin 4f level at or just above the Fermi level, which closes any real gap or makes it far too narrow.", "The magnetic order is undecided, since the lowest states are too close to rank with confidence.", "The gap depends on the order: in r²SCAN+rVV10 and on the same k-points, another state, with opposed spins and no net moment, has a gap that is 0.06 eV wider."]}, "run_times": {"this_property": ["Our DFT code, r²SCAN+rVV10 single point with Bader charges (40 atoms, 120 k-points, spin-polarised): 2.9 min on 16 vCPUs (AMD EPYC)."]}}